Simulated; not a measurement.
{"formula": "Er3CuSnS7", "space_group": "P6_3", "property": "point defect", "of": {"defect": "N on S's site", "site": ["S", "2b", "1/3", "2/3", 0.8182]}, "method": {"name": "r²SCAN supercell at one k-point, searched from several starting structures in PBEsol, corrected for its size, and set against HSE06's band edges", "program": "VASP 6.6.1, with our DFT code for the band edges and the permittivity, and pydefect 0.10.1 for the correction", "known_error": "Twenty-four acceptors' levels were 0.26 eV from measured ones on average, and mostly too deep, and localised holes were up to 0.8 eV too deep; formation energies were 0.5 eV off for Schottky and Frenkel pairs, nearly all in halides, and a like calculation of neutral oxygen vacancies was 0.8 eV off."}, "notes": ["Charges from +1 to −1 were calculated, in a supercell of 48 atoms whose images lie 9.6 Å apart. There, at one mean-value k-point, away from Γ, VASP relaxed twelve defect structures with PBEsol, and then, with r²SCAN, the best at each charge that the defect held. A relaxation stops, often at its first step in the second functional, once it is predicted to gain under 4 meV more in the first or 8 meV in the second, and that gain is counted. One that runs out of steps may have up to 50 meV left. The size correction (after Kumagai and Oba) uses a static permittivity of 14.8 to 16.1 by axis. Of three sites it is on the one that is lowest at a charge of −1, by 0.47 and 0.48 eV in PBEsol. Its other charges were started only there, and on another site its levels may differ.", "N₂ is taken as no richer than at 1000 K and 1 bar, and all else is at 0 K.", "The remaining notes are on the crystal's structure and ground state.", "Er is calculated as trivalent, with its 4f electrons held in the core, so their moment and levels are left out. Its PAW file is pslibrary's, regenerated with an added f projector that was set by agreement with VASP.", "r²SCAN puts Cu's and Ag's filled d levels too high, so such a compound's gap is typically 0.6 to 1.1 eV too narrow, and can close.", "The ground state's values with spin–orbit coupling are our DFT code's without it, plus the changes that VASP finds in r²SCAN, since our DFT code can't add it with our PAW files that hold 4f electrons in the core."], "caution": "Some of these results are doubtful; see the notes after them.", "values": {"host_band_gap_eV": 2.48, "stable_charges": [0, -1], "further_charges_may_be_stable": true, "transition_levels": [{"charges": "0/-1", "above_valence_band_eV": 0.82, "below_conduction_band_eV": 1.66, "kind": "hole localised at the defect"}], "formation_energy_with_fermi_level_at_valence_band_top_eV": {"0": 2.72, "-1": 3.54}, "formation_energy_with_fermi_level_in_mid_gap_eV": 2.3, "growth_for_these_energies": {"favours_the_defect": "most", "chemical_potentials_from_elements_at_0_K_eV": {"N": -1.03, "S": -0.49}, "in_equilibrium_with": ["the phases into which the crystal would decompose, in its place", "N₂ gas at 1000 K and 1 bar", "solid SnS₂ from the Materials Project", "solid Sn₂S₃ from the Materials Project"]}, "unpaired_electrons": {"0": 1, "-1": 0}, "capture_of_a_carrier": {"charge_before": 0, "captures": "electron", "zero_phonon_line_eV": 1.66, "relaxation_energy_eV": 0.4, "mean_phonon_energy_meV": 24, "huang_rhys_factor": 16.6, "classical_barrier_to_nonradiative_capture_eV": 0.98, "emission_peak_if_radiative_eV": 1.26, "emission_width_at_300_K_eV": 0.35}}, "structure": {"cell": {"a": 9.634, "c": 6.234}, "sites": [["Er", "6c", 0.1553, 0.3604, 0], ["Cu", "2a", 0, 0, 0.1217], ["Sn", "2b", "1/3", "2/3", 0.4358], ["S", "2b", "1/3", "2/3", 0.8182], ["S", "6c", 0.0817, 0.5592, 0.2521], ["S", "6c", 0.1191, 0.2628, 0.5859]], "relaxed_in": "r²SCAN", "starting_structure": "a calculated one from the Materials Project"}, "ground_state": {"method": "r²SCAN", "program": "our DFT code", "energy_above_hull_meV_per_atom": 31, "magnetic_order_without_4f_moments": "none"}, "notes_on_the_results": {"notes": ["Aligned by the mean electrostatic potential, HSE06's valence-band top lies 0.52 eV below r²SCAN's, and its conduction-band bottom 0.16 eV above r²SCAN's, whose gap is 1.80 eV with the supercell's settings. These values leave out spin–orbit coupling, which narrows the ground state's gap by 0.02 eV. The 4f electrons of Er are held in the core, so any band edge, level or trapping that they would bring is left out. Unless it is said below, a deep level stays put while those edges move, so its depth changes by that edge's shift.", "At the level (0/−1) the hole is localised on a single Cu (one with 3 S neighbours). Its energy is taken from the orbital that it empties, in the distorted cell with that orbital filled, since r²SCAN would spread it out, and moves with the valence-band top from r²SCAN to HSE06. It isn't known whether the defect can turn positive, since no starting structure put a second hole into the first one's distortion.", "At a charge of −1, it has 1 Sn at 2.05 Å and 3 Er at 2.35 to 2.44 Å, where S had 1 Sn at 2.38 Å and 3 Er at 2.81 Å. At a charge of 0 the defect has the localised hole. 56% of its orbital is on one Cu, with 28% in all on three S nearby. The Cu's 3 bonds to S, of 2.22 Å, shorten by between 0.00 and 0.05 Å.", "These energies put the crystal 31 meV per atom above its competing phases of other formulas, so it is taken as level with them, which narrows the chemical potentials' range or fixes them.", "At a charge of 0 the defect can capture an electron from the conduction-band bottom, which frees 1.66 eV. The atoms then move, by 3.2 amu^½ Å in mass-weighted distance, and give 0.40 eV to phonons, so the emission peaks at 1.26 eV. Of that relaxation, 0.19 eV is the correction for the cell's size, mostly for the ions' polarisation beyond it. The motion and its forces are only those within the cell. By the forces that set off that motion, the phonons' mean energy is 24 meV, and so the Huang–Rhys factor is 17. That makes the band 0.23 eV wide at half its height in the cold, and 0.35 eV at 300 K. The two states' parabolas cross 0.98 eV up, which is the classical barrier to capture without light. Any error in HSE06's gap passes into these energies. Stiff modes rule the phonons' mean energy, so the Huang–Rhys factor is a lower bound. The electron is taken from its band's edge, though by this method it first traps itself in this crystal, by perhaps 0.24 eV, which would lower the zero-phonon line by as much. In our tests in GaN, this method's emission peaks were 0.15 to 0.9 eV too low.", "By this method a hole also traps itself in the perfect crystal, by perhaps 0.17 eV, so no more than the rest of its depth binds it to the defect.", "Only the nearest neighbours are listed, so longer bonds may be left out. HSE06 often makes so wide a gap too narrow, by a few tenths of an eV or, in the widest, by over 2 eV, so levels may lie further from one edge or both than is given, and one just inside the true gap may be missed. The edges' error also passes into the formation energies of charged states, and of those with a shallow or localised carrier."]}, "run_times": {"this_property": ["Our DFT code, r²SCAN single point (24 atoms, 36 k-points): 29 s on 4 vCPUs (Intel Xeon).", "Our DFT code, HSE06 single point with band energies (24 atoms, 36 k-points, bands at 2 k-points): 4.6 min on 16 vCPUs (AMD EPYC).", "Our DFT code, r²SCAN single point with band energies (24 atoms, 45 k-points, bands at 4 k-points): 57 s on 4 vCPUs (Intel Xeon).", "Our DFT code, r²SCAN DFPT Γ-point phonons, permittivity and Born charges with their ground state (24 atoms, 45 k-points, 288-point k-mesh for the field's response in a reduced basis): 19 min on 16 vCPUs (AMD EPYC).", "pydefect, finite-size charge corrections, 20 runs: 2 to 3 s each on 4 vCPUs (AMD EPYC), summing to 44 s.", "Its runs, timed or not, include those on the perfect crystal, and any on an element, but not those behind its hull of competing phases."]}}